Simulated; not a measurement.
{"material": "amorphous SiO₂/largely crystalline HfO₂ with an oxide layer of 75% Al and 25% Sc", "family": "dipole layers between amorphous silica and largely crystalline hafnia", "design": {"dopant": "Sc", "codopant": "Al", "share": 75}, "added_cations_1e14_per_cm2": {"Al": 5.44, "Sc": 1.81}, "method": "Learned potentials made this structure. NEP89 quenched the two films, and PET-MAD relaxed them, and then, with every mass set to 25 u, melted the middle of the stack at 5000 K, held it at 3200 K for 4.5 ps, cooled it to 1400 K in 9 ps and then to 100 K, and relaxed it. r²SCAN at 500 eV (PAW, Γ point, dipole correction) then relaxed it for up to 12 steps, towards 0.12 eV/Å. Atoms tagged 0 stayed where the potentials put them, and those tagged 2 moved as one body. The undoped stacks' and crystalline oxides' values were calculated beforehand in the DFT code, with the same PAW files. A threshold shift is the vacuum step of a blank, which is the same stack with a layer of HfO₂, less this stack's.", "check_against_measurements": "This method missed its check: for six elements, differences between mean shifts were 0.32 V off, where 0.25 was allowed and predicting no change gives 0.44. That supports a large change's direction, and not its size. The other quantities are unchecked. Measured with Al alone, in other stacks: +40 mV for each 10¹⁴/cm² (Suarez-Segovia et al., IEEE Electron Device Letters), and +0.12 V for 0.56 nm of its oxide (Zheng et al., IEEE Transactions on Electron Devices, 2022). Measured with Sc alone, in other stacks: −0.05 V for a whole film of its oxide, with fixed charge taken out (Adachi et al., ECS Transactions 11(4), 157, 2007).", "limits": "There is no silicon channel, gate metal or fixed charge, and the layer was put at the interface by hand. The potentials have no explicit long-range electrostatics. PET-MAD's energies favour large dipoles more than r²SCAN's do, so it probably exaggerates differences between layers. The slab's free faces can set its gap. The melt's height is fixed by an assumed volume for each oxide, which the added thickness mostly repeats.", "note": "This is one small glass. Its step scatters from glass to glass by 0.6 to 1.2 V, depending on the layer, so only the mean of many is a prediction. A state's shares are as the DFT code divides it among the atoms, and another division would give other shares.", "zero_of_the_shifts": "The blank only adds HfO₂ to HfO₂, which should shift nothing, yet its vacuum step lies 0.26 ± 0.05 V from that of the stack with no layer, for an unknown cause. So the zero of these shifts is unsure by about that much, and those from the blank were mostly more negative than the measured ones.", "threshold_shift_of_all_cells_V": {"mean": 0.098, "standard_error": 0.076, "cells": 128, "mean_from_the_stack_with_no_layer": 0.363}, "r2SCAN": {"vacuum_step_hafnia_less_silica_eV": -1.425, "slab_gap_eV": 4.112, "highest_filled_state_shares": {"Si": 0.0, "O": 0.95, "Hf": 0.02, "Sc": 0.0, "Al": 0.03}, "lowest_empty_state_shares": {"Si": 0.0, "O": 0.4, "Hf": 0.6, "Sc": 0.0, "Al": 0.0}, "threshold_shift_V": -0.44, "largest_force_left_eV_per_angstrom": 0.275, "dopants": {"Al": {"effective_coordination_number": 4.18, "oxygen_bond_angstrom": 1.805, "share_of_its_oxygens_on_Si": 0.48, "share_of_its_oxygens_on_Hf": 0.52}, "Sc": {"effective_coordination_number": 5.3, "oxygen_bond_angstrom": 2.093, "share_of_its_oxygens_on_Si": 0.33, "share_of_its_oxygens_on_Hf": 0.83}}, "Si_O_Si_bridges": 40, "oxygens_on_one_Si": 16, "O_O_bonds": 0}, "structure_from_the_learned_potentials": {"cell_angstrom": [10.5, 10.5, 29.0], "elements": "Si O O O O Si O Si O O O O O O O O Si O O O O Si Si O Si Si Si Si O O O O O O O O O Si O O O Si Si O O O Si O Si Si Si Si O O Si O O O O O O O Si Si O O Si Si O Si O O O O O O O Hf O O O O O O Hf Hf Hf Hf Hf Hf Hf O O Hf Hf Hf Hf Hf Hf Hf Hf Hf Hf O O O O O Hf O O O Hf O O Hf O O O O O O O O O O O O O Hf O O Hf O O O O O Hf O O O O O O Sc Al O O O O O Al Al O O Al O O Al O Sc Al O", "tags": "00000110011001011111111110001000100000011011111001110100100101001111111022111212111212111222212111111221221221112122111222122212221122221112211211111111111111111111", "positions_angstrom": [[9.438, 1.567, 7.592], [3.667, 6.087, 7.752], [10.252, 8.343, 5.972], [7.912, 2.169, 7.745], [0.241, 3.894, 8.873], [10.417, 9.304, 11.873], [4.768, 2.332, 11.878], [0.986, 3.529, 7.5], [6.335, 0.138, 7.507], [6.707, 5.37, 11.478], [10.347, 0.312, 11.34], [3.45, 8.221, 9.275], [4.907, 9.695, 5.615], [1.272, 2.422, 10.852], [9.073, 8.654, 8.471], [0.834, 2.11, 15.286], [1.362, 3.742, 11.81], [7.996, 3.797, 13.227], [0.922, 5.077, 10.97], [0.41, 10.126, 14.877], [8.823, 7.973, 15.084], [6.333, 6.841, 10.946], [8.137, 4.933, 12.098], [2.843, 3.823, 12.415], [10.149, 4.938, 9.938], [6.342, 1.71, 7.862], [2.511, 9.424, 8.685], [1.383, 8.343, 6.175], [9.19, 9.036, 12.894], [2.467, 2.821, 7.622], [5.47, 8.047, 7.555], [5.261, 2.635, 7.046], [4.11, 2.845, 14.504], [9.355, 0.16, 6.811], [1.267, 4.969, 6.826], [10.402, 2.577, 6.736], [9.43, 6.233, 9.212], [3.481, 10.419, 6.027], [10.253, 1.352, 8.986], [1.866, 10.437, 9.771], [5.372, 6.527, 9.707], [2.72, 5.62, 6.505], [5.832, 1.348, 11.154], [8.985, 4.295, 10.86], [6.034, 1.716, 9.541], [2.609, 1.212, 13.086], [0.61, 3.661, 14.746], [7.583, 8.795, 6.226], [6.082, 9.27, 6.691], [7.776, 2.208, 13.484], [5.45, 6.046, 15.374], [9.1, 7.71, 9.744], [2.229, 6.995, 5.741], [1.171, 9.064, 12.882], [9.071, 9.065, 6.882], [2.196, 9.582, 5.456], [5.357, 7.439, 16.229], [1.453, 8.596, 7.781], [3.56, 4.339, 5.839], [7.663, 7.693, 10.495], [3.37, 10.364, 7.667], [10.312, 8.222, 10.678], [4.518, 7.212, 8.564], [3.714, 2.834, 6.525], [6.984, 2.241, 14.898], [8.745, 6.227, 12.859], [10.077, 1.011, 15.091], [3.607, 2.48, 12.994], [5.296, 10.345, 11.411], [0.733, 1.043, 10.218], [7.178, 1.556, 12.117], [3.457, 1.497, 5.596], [0.324, 9.768, 21.517], [3.828, 1.994, 21.725], [9.028, 3.125, 19.901], [2.162, 8.429, 19.781], [3.866, 1.29, 18.573], [7.327, 0.521, 23.106], [6.847, 6.37, 19.119], [7.322, 9.767, 21.519], [9.24, 0.936, 16.428], [9.333, 5.528, 19.24], [2.157, 3.273, 19.96], [5.574, 6.928, 23.537], [7.458, 4.537, 19.361], [3.826, 0.52, 23.105], [8.984, 1.964, 18.088], [7.425, 9.97, 19.356], [4.552, 9.53, 15.732], [2.075, 8.359, 22.002], [9.076, 3.112, 22.021], [9.073, 4.486, 23.491], [2.076, 1.671, 23.541], [8.834, 5.913, 15.026], [5.575, 8.358, 22.001], [0.261, 9.44, 19.402], [2.308, 1.607, 17.321], [6.11, 2.41, 16.594], [5.518, 7.57, 18.267], [3.695, 4.389, 19.209], [3.607, 10.039, 19.365], [7.324, 5.778, 23.116], [3.824, 5.778, 23.115], [5.517, 8.99, 19.856], [9.074, 6.927, 23.537], [5.574, 9.732, 23.468], [4.125, 9.087, 17.739], [2.073, 4.486, 23.49], [5.576, 3.11, 22.022], [5.436, 4.573, 16.15], [5.544, 3.699, 19.721], [1.648, 0.178, 18.609], [0.324, 5.777, 23.115], [1.907, 4.532, 15.261], [3.823, 4.518, 21.536], [0.326, 0.521, 23.105], [9.327, 0.38, 19.27], [2.774, 0.263, 15.821], [7.291, 8.69, 17.892], [0.324, 4.519, 21.535], [5.575, 4.486, 23.49], [7.325, 4.52, 21.535], [3.414, 3.445, 17.249], [0.325, 1.996, 21.726], [9.078, 9.731, 23.47], [2.074, 6.927, 23.535], [2.462, 7.268, 16.628], [3.825, 7.242, 21.72], [0.324, 7.241, 21.718], [9.075, 8.357, 22.002], [1.705, 5.536, 18.801], [7.023, 1.118, 18.307], [2.077, 3.11, 22.022], [9.076, 1.67, 23.543], [7.325, 7.241, 21.719], [7.327, 1.996, 21.727], [0.559, 6.872, 14.596], [5.378, 0.652, 16.274], [0.371, 4.222, 19.393], [5.578, 1.67, 23.544], [2.076, 9.733, 23.47], [0.243, 7.939, 18.102], [8.957, 8.508, 19.939], [3.82, 9.766, 21.517], [8.173, 6.006, 16.805], [8.766, 7.182, 18.211], [1.936, 7.196, 18.266], [9.822, 4.235, 15.457], [4.079, 6.291, 18.805], [0.452, 2.713, 17.97], [9.186, 1.446, 13.824], [6.74, 6.216, 14.43], [3.692, 4.149, 15.567], [10.342, 8.48, 14.281], [5.712, 7.734, 12.144], [3.892, 5.858, 14.774], [2.113, 6.372, 15.232], [7.609, 3.437, 17.635], [3.605, 9.258, 13.864], [2.148, 10.311, 14.024], [6.076, 9.348, 14.178], [7.484, 8.088, 13.561], [5.0, 9.269, 12.734], [0.42, 3.658, 13.141]]}, "structure_after_r2SCAN": {"cell_angstrom": [10.5, 10.5, 29.0], "elements": "Si O O O O Si O Si O O O O O O O O Si O O O O Si Si O Si Si Si Si O O O O O O O O O Si O O O Si Si O O O Si O Si Si Si Si O O Si O O O O O O O Si Si O O Si Si O Si O O O O O O O Hf O O O O O O Hf Hf Hf Hf Hf Hf Hf O O Hf Hf Hf Hf Hf Hf Hf Hf Hf Hf O O O O O Hf O O O Hf O O Hf O O O O O O O O O O O O O Hf O O Hf O O O O O Hf O O O O O O Sc Al O O O O O Al Al O O Al O O Al O Sc Al O", "tags": "00000110011001011111111110001000100000011011111001110100100101001111111022111212111212111222212111111221221221112122111222122212221122221112211211111111111111111111", "positions_angstrom": [[9.438, 1.567, 7.592], [3.667, 6.087, 7.752], [10.252, 8.343, 5.972], [7.912, 2.169, 7.745], [0.241, 3.894, 8.873], [10.434, 9.271, 11.884], [4.879, 2.233, 11.955], [0.986, 3.529, 7.5], [6.335, 0.138, 7.507], [6.704, 5.265, 11.363], [10.278, 0.256, 11.304], [3.45, 8.221, 9.275], [4.907, 9.695, 5.615], [1.294, 2.351, 10.856], [9.073, 8.654, 8.471], [0.741, 1.878, 15.247], [1.392, 3.659, 11.82], [8.069, 3.704, 13.138], [0.938, 5.012, 11.002], [0.368, 9.913, 14.914], [8.854, 7.563, 15.016], [6.346, 6.773, 10.909], [8.132, 4.84, 11.974], [2.879, 3.682, 12.444], [10.178, 4.936, 9.935], [6.342, 1.71, 7.862], [2.511, 9.424, 8.685], [1.383, 8.343, 6.175], [9.236, 8.914, 12.935], [2.467, 2.821, 7.622], [5.47, 8.047, 7.555], [5.261, 2.635, 7.046], [4.209, 2.72, 14.558], [9.355, 0.16, 6.811], [1.267, 4.969, 6.826], [10.402, 2.577, 6.736], [9.43, 6.233, 9.212], [3.481, 10.419, 6.027], [10.253, 1.352, 8.986], [1.854, 10.412, 9.778], [5.368, 6.497, 9.683], [2.72, 5.62, 6.505], [5.873, 1.275, 11.092], [9.003, 4.208, 10.774], [5.967, 1.701, 9.504], [2.696, 1.094, 13.155], [0.561, 3.431, 14.738], [7.583, 8.795, 6.226], [6.082, 9.27, 6.691], [7.879, 2.069, 13.242], [5.313, 5.851, 15.153], [9.102, 7.706, 9.741], [2.229, 6.995, 5.741], [1.233, 9.094, 12.814], [9.071, 9.065, 6.882], [2.196, 9.582, 5.456], [5.286, 7.216, 16.021], [1.453, 8.596, 7.781], [3.56, 4.339, 5.839], [7.658, 7.659, 10.48], [3.37, 10.364, 7.667], [10.308, 8.187, 10.691], [4.518, 7.212, 8.564], [3.714, 2.834, 6.525], [6.89, 2.002, 14.496], [8.724, 6.123, 12.75], [9.994, 0.792, 15.022], [3.672, 2.36, 13.02], [5.371, 10.27, 11.4], [0.706, 0.998, 10.22], [7.335, 1.51, 11.83], [3.457, 1.497, 5.596], [0.215, 9.023, 21.48], [3.719, 1.249, 21.688], [8.871, 2.376, 19.837], [2.12, 7.711, 19.75], [3.714, 0.731, 18.703], [7.218, -0.223, 23.069], [6.687, 5.637, 18.988], [7.214, 9.023, 21.482], [8.954, 0.661, 16.207], [9.17, 4.733, 19.063], [2.042, 2.535, 19.901], [5.466, 6.184, 23.5], [7.257, 3.817, 19.324], [3.717, -0.224, 23.068], [8.666, 1.212, 18.07], [7.369, 9.149, 19.383], [4.647, 9.337, 15.721], [1.966, 7.614, 21.965], [8.967, 2.368, 21.984], [8.965, 3.742, 23.454], [1.968, 0.927, 23.504], [8.606, 5.531, 14.879], [5.466, 7.614, 21.964], [0.218, 8.661, 19.312], [2.211, 1.082, 17.467], [5.89, 2.333, 16.076], [5.394, 6.92, 18.105], [3.576, 3.75, 19.247], [3.538, 9.406, 19.333], [7.216, 5.034, 23.079], [3.716, 5.034, 23.078], [5.414, 8.17, 19.811], [8.966, 6.183, 23.5], [5.465, 8.988, 23.431], [4.22, 8.68, 17.659], [1.964, 3.742, 23.453], [5.467, 2.366, 21.985], [5.267, 4.5, 16.136], [5.402, 3.021, 19.765], [1.616, -0.571, 18.53], [0.216, 5.033, 23.078], [1.845, 4.29, 15.274], [3.714, 3.774, 21.499], [0.217, -0.223, 23.068], [9.316, -0.496, 18.899], [2.795, -0.05, 15.833], [7.195, 7.973, 17.839], [0.215, 3.775, 21.498], [5.466, 3.742, 23.453], [7.217, 3.776, 21.498], [3.406, 2.966, 17.216], [0.216, 1.252, 21.689], [8.969, 8.986, 23.432], [1.965, 6.183, 23.498], [2.548, 6.603, 16.727], [3.716, 6.497, 21.683], [0.215, 6.497, 21.681], [8.966, 7.613, 21.965], [1.6, 4.798, 18.855], [6.961, 0.401, 18.744], [1.968, 2.366, 21.984], [8.967, 0.926, 23.506], [7.216, 6.497, 21.682], [7.218, 1.252, 21.69], [0.801, 6.84, 14.411], [5.448, 0.486, 16.322], [0.223, 3.468, 19.343], [5.469, 0.926, 23.507], [1.967, 8.989, 23.433], [0.201, 7.13, 18.071], [8.908, 7.723, 19.91], [3.712, 9.022, 21.48], [7.87, 5.55, 16.609], [8.655, 6.445, 18.149], [1.955, 6.432, 18.329], [9.777, 4.035, 15.423], [3.926, 5.681, 18.802], [0.304, 1.982, 17.96], [9.244, 1.304, 13.675], [6.61, 5.942, 14.214], [3.548, 3.947, 15.665], [10.351, 8.266, 14.285], [5.743, 7.636, 12.132], [3.798, 5.61, 14.554], [2.146, 6.139, 15.141], [7.259, 2.758, 17.535], [3.683, 9.117, 13.847], [2.197, 10.142, 14.023], [6.156, 9.225, 14.156], [7.525, 7.924, 13.529], [5.065, 9.181, 12.718], [0.434, 3.529, 13.129]]}, "run_times": ["melt and quench of 2 cells with the learned potential PET-MAD, 64 runs (164 atoms): 2,439 to 7,395 s each on 4 vCPUs (AMD EPYC, Intel Xeon).", "r²SCAN relaxation, 128 runs (164 atoms): 96 to 941 s each on 16 vCPUs (AMD EPYC, Intel Xeon).", "HSE06 single point, 4 runs (164 atoms): 360 to 808 s each on 16 vCPUs (AMD EPYC, Intel Xeon)."]}